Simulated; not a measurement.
{"material": "amorphous SiO₂/largely crystalline HfO₂ with an oxide layer of 50% Ag and 50% Mg", "family": "dipole layers between amorphous silica and largely crystalline hafnia", "design": {"dopant": "Mg", "codopant": "Ag", "share": 50}, "added_cations_1e14_per_cm2": {"Ag": 3.63, "Mg": 3.63}, "method": "Learned potentials made this structure. NEP89 quenched the two films, and PET-MAD relaxed them, and then, with every mass set to 25 u, melted the middle of the stack at 5000 K, held it at 3200 K for 4.5 ps, cooled it to 1400 K in 9 ps and then to 100 K, and relaxed it. r²SCAN at 500 eV (PAW, Γ point, dipole correction) then relaxed it for up to 12 steps, towards 0.12 eV/Å. Atoms tagged 0 stayed where the potentials put them, and those tagged 2 moved as one body. The undoped stacks' and crystalline oxides' values were calculated beforehand in the DFT code, with the same PAW files. A threshold shift is the vacuum step of a blank, which is the same stack with a layer of HfO₂, less this stack's.", "check_against_measurements": "This method missed its check: for six elements, differences between mean shifts were 0.32 V off, where 0.25 was allowed and predicting no change gives 0.44. That supports a large change's direction, and not its size. The other quantities are unchecked. No measured shift was compared for Ag.", "limits": "There is no silicon channel, gate metal or fixed charge, and the layer was put at the interface by hand. The potentials have no explicit long-range electrostatics. PET-MAD's energies favour large dipoles more than r²SCAN's do, so it probably exaggerates differences between layers. The slab's free faces can set its gap. The melt's height is fixed by an assumed volume for each oxide, which the added thickness mostly repeats.", "note": "This is one small glass. Its step scatters from glass to glass by 0.6 to 1.2 V, depending on the layer, so only the mean of many is a prediction. A state's shares are as the DFT code divides it among the atoms, and another division would give other shares.", "zero_of_the_shifts": "The blank only adds HfO₂ to HfO₂, which should shift nothing, yet its vacuum step lies 0.26 ± 0.05 V from that of the stack with no layer, for an unknown cause. So the zero of these shifts is unsure by about that much, and those from the blank were mostly more negative than the measured ones.", "threshold_shift_of_all_cells_V": {"mean": -0.776, "standard_error": 0.081, "cells": 123, "mean_from_the_stack_with_no_layer": -0.506}, "left_out_of_the_mean_because": "the gap was under 0.2 eV", "r2SCAN": {"vacuum_step_hafnia_less_silica_eV": -1.045, "slab_gap_eV": 0.02, "highest_filled_state_shares": {"O": 0.49, "Si": 0.04, "Hf": 0.03, "Mg": 0.0, "Ag": 0.43}, "lowest_empty_state_shares": {"O": 0.39, "Si": 0.24, "Hf": 0.0, "Mg": 0.0, "Ag": 0.36}, "threshold_shift_V": -0.01, "largest_force_left_eV_per_angstrom": 0.084, "dopants": {"Ag": {"effective_coordination_number": 3.22, "oxygen_bond_angstrom": 2.297, "share_of_its_oxygens_on_Si": 0.71, "share_of_its_oxygens_on_Hf": 0.29}, "Mg": {"effective_coordination_number": 4.56, "oxygen_bond_angstrom": 2.003, "share_of_its_oxygens_on_Si": 0.6, "share_of_its_oxygens_on_Hf": 0.6}}, "Si_O_Si_bridges": 41, "oxygens_on_one_Si": 13, "O_O_bonds": 0}, "structure_from_the_learned_potentials": {"cell_angstrom": [10.5, 10.5, 28.0], "elements": "O Si O O O Si Si Si Si O O Si O O Si O O Si O O O Si O O O O O Si Si Si O O O O O Si O Si O Si O O O Si Si O O O Si Si O O Si O Si O O O O O O Si O O Si O O O O O O Si Hf O O Hf O Hf O Hf O O Hf O Hf O O O O O Hf Hf Hf O O Hf O O O Hf O Hf O Hf O O O O Hf Hf Hf Hf O Hf O O O Hf O O O O O Hf O Hf O O O O Hf O O O O Hf O O O O O Hf O O Mg O O O O Ag O Mg Ag O Mg Ag Ag Mg", "tags": "00010110100001111010110111100011010001011100000110011110100001100101011122221121112222111111222122112222111122111222211221212211111221112122221111111111111111", "positions_angstrom": [[9.705, 2.914, 5.109], [5.353, 4.503, 6.52], [2.316, 9.972, 5.634], [9.176, 3.71, 12.153], [0.91, 6.389, 7.45], [0.249, 6.59, 10.838], [6.036, 9.001, 13.621], [0.956, 6.766, 5.851], [9.984, 8.094, 13.293], [6.154, 0.969, 7.716], [7.594, 1.298, 5.547], [10.492, 2.656, 8.26], [0.578, 3.699, 7.164], [7.556, 8.658, 9.748], [4.864, 2.67, 10.795], [1.449, 7.166, 9.876], [2.277, 10.042, 9.994], [9.18, 1.547, 5.886], [5.407, 10.059, 9.844], [6.654, 5.392, 6.141], [5.372, 1.58, 11.861], [0.797, 9.69, 15.599], [1.204, 1.643, 8.638], [10.19, 0.387, 15.792], [6.205, 8.798, 12.002], [4.884, 10.225, 13.634], [0.662, 5.038, 10.919], [7.882, 5.614, 7.146], [3.874, 9.891, 6.171], [2.011, 6.292, 8.636], [0.388, 7.104, 12.352], [6.611, 6.186, 9.91], [5.508, 2.968, 6.003], [3.954, 2.158, 13.953], [10.183, 0.298, 5.536], [0.75, 9.684, 6.099], [4.953, 0.424, 5.468], [7.872, 7.146, 9.444], [9.308, 1.839, 7.484], [5.25, 1.35, 13.472], [10.213, 0.107, 10.254], [6.13, 3.622, 10.409], [0.666, 5.363, 5.027], [6.073, 1.426, 6.15], [3.725, 6.947, 6.333], [9.153, 5.271, 6.302], [5.13, 4.514, 8.141], [3.631, 3.528, 11.335], [10.369, 3.631, 11.088], [10.303, 4.247, 5.843], [4.221, 5.457, 5.876], [9.874, 3.288, 9.584], [1.028, 0.056, 9.201], [7.718, 0.309, 11.054], [6.349, 4.706, 9.271], [3.804, 10.355, 7.735], [0.933, 2.615, 11.75], [2.442, 7.147, 5.397], [4.506, 8.368, 6.096], [0.769, 9.697, 7.733], [0.193, 8.203, 5.634], [6.698, 9.614, 10.703], [5.781, 7.685, 14.434], [7.91, 7.113, 7.797], [4.909, 0.551, 8.684], [0.509, 8.985, 14.168], [7.689, 4.542, 8.367], [4.377, 1.899, 9.423], [3.37, 6.848, 7.929], [6.588, 1.724, 14.236], [9.285, 6.731, 10.137], [9.236, 10.482, 11.572], [0.894, 6.532, 22.534], [0.886, 2.53, 20.966], [0.894, 5.055, 21.15], [4.392, 1.278, 22.546], [0.878, 10.351, 18.415], [2.834, 10.146, 17.635], [2.644, 5.382, 22.966], [1.118, 1.646, 19.057], [9.847, 2.481, 18.362], [2.28, 10.384, 15.641], [6.142, 3.942, 21.44], [6.144, 0.13, 22.973], [0.891, 1.275, 22.546], [7.89, 10.309, 21.152], [4.43, 8.87, 17.364], [2.626, 3.623, 19.312], [2.711, 8.848, 19.298], [7.492, 3.669, 17.142], [6.058, 5.019, 17.636], [4.455, 2.299, 18.786], [7.893, 6.531, 22.537], [4.389, 7.779, 20.959], [0.892, 10.31, 21.145], [0.254, 2.764, 16.177], [2.641, 2.572, 22.92], [7.888, 2.532, 20.96], [7.584, 0.968, 16.912], [8.256, 0.882, 14.931], [6.145, 7.821, 22.914], [7.892, 1.28, 22.544], [4.393, 10.306, 21.157], [2.642, 3.94, 21.444], [2.296, 6.486, 18.768], [4.339, 3.637, 17.256], [3.026, 0.955, 19.285], [7.452, 6.286, 16.885], [6.142, 9.193, 21.442], [9.641, 9.196, 21.43], [6.106, 10.13, 17.651], [2.655, 4.859, 17.704], [9.39, 0.816, 12.956], [4.393, 6.526, 22.541], [2.636, 7.824, 22.911], [9.635, 2.576, 22.922], [7.888, 7.781, 20.952], [0.659, 8.046, 18.725], [4.297, 6.086, 17.315], [9.643, 5.386, 22.964], [4.392, 5.055, 21.151], [6.159, 1.141, 19.026], [9.643, 7.827, 22.901], [4.299, 7.486, 18.824], [4.389, 2.528, 20.961], [2.641, 9.192, 21.436], [1.01, 8.519, 16.752], [7.544, 8.812, 17.149], [1.389, 2.647, 14.54], [6.119, 8.965, 19.327], [7.908, 7.584, 18.704], [9.644, 0.132, 22.962], [6.143, 5.38, 22.965], [9.458, 8.962, 19.388], [7.38, 9.636, 14.358], [7.766, 2.329, 18.45], [2.638, 0.13, 22.965], [6.15, 6.422, 19.104], [7.892, 5.059, 21.149], [0.895, 7.781, 20.948], [6.139, 2.572, 22.915], [9.64, 3.944, 21.445], [6.11, 3.684, 19.289], [9.171, 2.722, 14.983], [7.437, 7.703, 15.473], [4.42, 0.919, 17.096], [9.25, 8.945, 12.122], [9.724, 6.656, 18.489], [0.992, 4.595, 16.611], [2.67, 4.074, 9.335], [1.876, 2.043, 17.208], [10.234, 2.473, 13.33], [3.3, 9.968, 11.819], [9.0, 7.262, 14.275], [3.068, 1.738, 15.586], [9.493, 5.518, 16.456], [8.762, 5.298, 13.462], [2.526, 2.89, 12.824]]}, "structure_after_r2SCAN": {"cell_angstrom": [10.5, 10.5, 28.0], "elements": "O Si O O O Si Si Si Si O O Si O O Si O O Si O O O Si O O O O O Si Si Si O O O O O Si O Si O Si O O O Si Si O O O Si Si O O Si O Si O O O O O O Si O O Si O O O O O O Si Hf O O Hf O Hf O Hf O O Hf O Hf O O O O O Hf Hf Hf O O Hf O O O Hf O Hf O Hf O O O O Hf Hf Hf Hf O Hf O O O Hf O O O O O Hf O Hf O O O O Hf O O O O Hf O O O O O Hf O O Mg O O O O Ag O Mg Ag O Mg Ag Ag Mg", "tags": "00010110100001111010110111100011010001011100000110011110100001100101011122221121112222111111222122112222111122111222211221212211111221112122221111111111111111", "positions_angstrom": [[9.705, 2.914, 5.109], [5.353, 4.503, 6.52], [2.316, 9.972, 5.634], [9.249, 3.881, 12.133], [0.91, 6.389, 7.45], [0.247, 6.571, 10.792], [5.908, 9.078, 13.578], [0.956, 6.766, 5.851], [9.902, 8.071, 13.215], [6.154, 0.969, 7.716], [7.594, 1.298, 5.547], [10.492, 2.656, 8.26], [0.578, 3.699, 7.164], [7.53, 8.644, 9.756], [4.814, 2.708, 10.732], [1.466, 7.182, 9.868], [2.223, 10.04, 10.02], [9.18, 1.547, 5.886], [5.368, 10.048, 9.833], [6.654, 5.392, 6.141], [5.261, 1.608, 11.806], [0.684, 9.789, 15.45], [1.204, 1.643, 8.638], [10.047, 0.456, 15.635], [6.125, 8.824, 11.982], [4.765, 10.304, 13.59], [0.749, 5.028, 10.765], [7.882, 5.614, 7.146], [3.874, 9.891, 6.171], [2.011, 6.292, 8.636], [0.304, 7.022, 12.329], [6.604, 6.184, 9.908], [5.508, 2.968, 6.003], [3.852, 2.268, 13.881], [10.183, 0.298, 5.536], [0.75, 9.684, 6.099], [4.953, 0.424, 5.468], [7.864, 7.142, 9.437], [9.308, 1.839, 7.484], [5.128, 1.424, 13.415], [10.154, 0.13, 10.196], [6.122, 3.612, 10.392], [0.666, 5.363, 5.027], [6.073, 1.426, 6.15], [3.725, 6.947, 6.333], [9.153, 5.271, 6.302], [5.13, 4.514, 8.141], [3.585, 3.614, 11.214], [10.38, 3.672, 11.041], [10.303, 4.247, 5.843], [4.221, 5.457, 5.876], [9.845, 3.301, 9.559], [0.996, 0.052, 9.193], [7.66, 0.32, 11.012], [6.351, 4.708, 9.269], [3.804, 10.355, 7.735], [0.925, 2.619, 11.67], [2.442, 7.147, 5.397], [4.506, 8.368, 6.096], [0.769, 9.697, 7.733], [0.193, 8.203, 5.634], [6.656, 9.609, 10.686], [5.633, 7.783, 14.416], [7.91, 7.113, 7.797], [4.909, 0.551, 8.684], [0.428, 9.0, 14.058], [7.689, 4.542, 8.367], [4.344, 1.918, 9.37], [3.37, 6.848, 7.929], [6.467, 1.821, 14.163], [9.29, 6.7, 10.091], [9.182, 10.492, 11.513], [0.701, 6.691, 22.406], [0.692, 2.689, 20.838], [0.701, 5.214, 21.022], [4.199, 1.437, 22.418], [0.678, 10.46, 18.301], [2.653, 10.301, 17.506], [2.45, 5.54, 22.838], [0.898, 1.745, 18.968], [9.667, 2.62, 18.202], [2.128, 10.549, 15.503], [5.948, 4.1, 21.312], [5.951, 0.289, 22.844], [0.697, 1.434, 22.418], [7.697, 10.468, 21.024], [4.252, 9.032, 17.252], [2.46, 3.802, 19.18], [2.527, 9.007, 19.172], [7.299, 3.816, 17.006], [5.858, 5.162, 17.514], [4.252, 2.454, 18.667], [7.699, 6.69, 22.409], [4.195, 7.938, 20.83], [0.699, 10.469, 21.016], [0.108, 2.904, 16.084], [2.448, 2.731, 22.792], [7.694, 2.69, 20.832], [7.453, 1.095, 16.802], [8.132, 0.962, 14.838], [5.951, 7.98, 22.786], [7.698, 1.439, 22.416], [4.2, 10.465, 21.029], [2.449, 4.099, 21.316], [2.105, 6.652, 18.638], [4.127, 3.777, 17.105], [2.818, 1.115, 19.16], [7.34, 6.412, 16.79], [5.948, 9.352, 21.314], [9.448, 9.355, 21.302], [5.927, 10.286, 17.53], [2.471, 5.028, 17.59], [9.324, 0.851, 12.881], [4.199, 6.685, 22.413], [2.442, 7.983, 22.783], [9.441, 2.735, 22.794], [7.694, 7.94, 20.823], [0.511, 8.229, 18.62], [4.112, 6.241, 17.202], [9.45, 5.545, 22.836], [4.198, 5.214, 21.023], [5.974, 1.303, 18.888], [9.449, 7.986, 22.773], [4.111, 7.644, 18.702], [4.195, 2.686, 20.833], [2.447, 9.351, 21.308], [0.91, 8.655, 16.636], [7.349, 8.946, 17.033], [1.29, 2.832, 14.474], [5.948, 9.125, 19.198], [7.712, 7.766, 18.617], [9.45, 0.291, 22.834], [5.949, 5.539, 22.837], [9.267, 9.106, 19.254], [7.269, 9.715, 14.281], [7.582, 2.483, 18.322], [2.444, 0.288, 22.837], [5.967, 6.579, 18.956], [7.698, 5.218, 21.021], [0.701, 7.94, 20.82], [5.946, 2.731, 22.787], [9.447, 4.102, 21.317], [5.904, 3.846, 19.145], [9.046, 2.838, 14.836], [7.343, 7.819, 15.371], [4.239, 1.08, 16.979], [9.211, 8.944, 12.037], [9.55, 6.807, 18.4], [0.767, 4.75, 16.546], [2.605, 3.97, 9.199], [1.683, 2.153, 17.114], [10.211, 2.481, 13.238], [3.208, 10.01, 11.849], [8.891, 7.275, 14.191], [2.95, 1.938, 15.534], [9.306, 5.623, 16.567], [8.77, 5.08, 13.937], [2.474, 3.044, 12.753]]}, "run_times": ["melt and quench of 2 cells with the learned potential PET-MAD, 64 runs (158 atoms): 2,712 to 5,168 s each on 4 vCPUs (AMD EPYC, Intel Xeon).", "r²SCAN relaxation, 124 runs (158 atoms): 103 to 993 s each on 16 vCPUs (AMD EPYC, Intel Xeon).", "HSE06 single point, 3 runs (158 atoms): 887 to 1,082 s each on 16 vCPUs (Intel Xeon)."]}